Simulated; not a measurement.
{"formula": "Nb2Pd9Te", "space_group": "P4/mmm", "property": "optical response and colour of a metal", "method": {"name": "r²SCAN", "program": "dft", "known_error": "In our tests on 21 metals, its reflectance near 633 nm missed the measured one by 4 percentage points in the median, but by 19 to 28 in copper, TiN and AuAl₂, and in an earlier test by 38 in VN."}, "notes": ["The spectrum is that of independent particles, without local fields or spin–orbit coupling. The free electrons' damping isn't calculated, but taken as 0.1 eV. The transitions between bands are smeared by 0.1 eV, and their lifetimes, which would smooth peaks and dips, are left out.", "A reflectance is a flat surface's at normal incidence, and the colour is that of its mirror reflection in daylight. They and ε are means over polarisations. The film is free-standing and has that mean ε, and the sunlight is AM1.5G. The sphere is far smaller than the wavelength, and a value for a range is a mean over photon energy. The dip is the lowest clear local minimum from 390 to 750 nm, and its place is only rough.", "The lowest plasmon is taken as the first energy at which ε₁ rises through zero with an ε₂ under 2, or under 5 if that zero is sharp. The strongest peak of energy loss can lie far higher. Over 8 eV ε₁ often grazes zero, so the plasmon can be many eV wide, and another zero could have counted. Its energy hasn't been tested against measurement."], "values": {"unscreened_plasma_energy_of_free_electrons_eV": 2.72, "least_unscreened_plasma_energy_over_polarisations_eV": 2.1, "polarisation_of_plasmon_and_onset": "across c", "lowest_plasmon_eV": 11.71, "interband_onset_eV": null, "reflectance_percent": {"450 nm": 56, "550 nm": 61, "633 nm": 59, "650 nm": 59}, "permittivity_at_633_nm": {"ε1": 5.3, "ε2": 33}, "dip_in_reflectance": {"wavelength_nm": 470, "reflectance_percent": 55}, "interband_ε2": {"0.5 eV": 48, "0.75 eV": 36, "1 eV": 39, "1.25 eV": 46, "1.5 eV": 41, "2 eV": 33, "3 eV": 25, "5 eV": 8.1}, "colour_CIELAB": {"L*": 82, "a*": 0, "b*": 3, "C*": 3}, "sunlight_absorbed_by_an_opaque_piece_percent": 40, "daylight_through_a_10_nm_film_percent": 14, "width_of_hyperbolic_range_eV": 0.0, "absorption_of_a_small_sphere_in_water_um2_per_um3": {"400 to 700 nm": 9.5, "700 to 1350 nm": 3.0}, "mean_interband_ε2_from_800_to_2500_nm": 41}, "structure": {"cell": {"a": 3.957, "c": 12.232}, "sites": [["Nb", "2g", 0, 0, 0.3325], ["Pd", "1c", 0.5, 0.5, 0], ["Pd", "2e", 0, 0.5, 0.5], ["Pd", "2h", 0.5, 0.5, 0.3439], ["Pd", "4i", 0, 0.5, 0.1862], ["Te", "1a", 0, 0, 0]], "relaxed_in": "r²SCAN", "starting_structure": "a calculated one from the Alexandria database"}, "ground_state": {"method": "r²SCAN", "program": "dft", "energy_above_hull_meV_per_atom": 50, "magnetic_order": "none"}, "notes_on_the_results": {"notes": ["The free electrons' plasma energy is 2.72 eV (3.0 across c and 2.1 along c). The plasmon is given for light polarised across c, where the crystal conducts best. That polarisation's ε₁ first rises through zero at 0.57 eV, but with an ε₂ of 48 that is too damped to count as a plasmon. The lowest zero that is sharp, or has little loss, is the plasmon at 11.71 eV.", "Up to 8 eV, the mean ε₂ of the transitions between bands has a local peak of 45 at 1.3 eV. For light polarised across c, the ε₂ of the transitions between bands is already over 1 at 0.3 eV, the lowest energy that is looked at, so no onset is given. A clear window, in which it stays under 1 just above the plasmon, is looked for only where the plasmon lies under 5 eV.", "At 633 nm, depending on the polarisation, it reflects 61% across c and 57% along c, a contrast of 4 points.", "The absorption of a small sphere of it in water has no strong, clear peak between 0.5 and 5 eV, but rises to 65 μm² per μm³ by 5 eV. The sphere's plasmon needs ε₁ near −3.5 and a small ε₂.", "From 0.3 eV, the lowest energy that is looked at, to 0.57 eV, ε₁ is negative for one polarisation and positive for another, and that is the widest of several such stretches. But to count as hyperbolic it has to be larger in size than ε₂ in both, and no such range is 0.05 eV wide. Within that stretch it comes nearest at 0.30 eV, where ε is −19 + 96i across c and 24 + 33i along c."]}, "run_times": {"this_property": ["r²SCAN single point with independent-particle optics (12 atoms, 324 k-points, 162-point k-mesh for the optics, 216 bands, k·p interpolation between the k-points): 3.5 min on 4 vCPUs (Intel Xeon)."]}}